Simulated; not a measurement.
{"formula": "Ti4Ni2Zn5", "space_group": "P2/m", "property": "relaxed structure and formation energy", "method": {"name": "r²SCAN", "program": "dft", "known_error": "On alloys and other crystals with few anions or none in our tests, it missed measured formation enthalpies by 0.05 eV per atom and volumes by 1.5% on average. Its competing phases and elements may have used any of our builds. Put on one zero, their energies agreed within 0.13 meV per atom in nine of ten, but about one magnetic run in fifty ended in another state."}, "notes": ["A learned potential took the relaxation's first steps, and DFT finished it. No distortion of lower symmetry was looked for, except any that an order of spins or orbitals brings, so the crystal may be unstable against one.", "The hull is built from a list of measured and predicted phases of these elements, in the same method. Most of those were relaxed by a learned potential and then loosely by DFT, which in a few left the potential's cell as it was.", "In our tests the cohesive energies of 22 transition metals missed by 0.4 eV per atom on average, and a compound carries its elements' errors in proportion.", "The states at the Fermi level are averaged over about 0.1 eV.", "A label such as Ti1 counts that element's sites, in the structure's order.", "The formation energy is relative to ω-Ti (lower in r²SCAN than its usual form), ferromagnetic fcc Ni and hcp Zn.", "Our list of phases has no other structure of this formula, so none was compared.", "r²SCAN can give a metal moments that are too large, or that the real one lacks, and can choose the wrong order."], "caution": "Some of these results are doubtful; see the notes after them.", "structure": {"cell": {"a": 6.641, "b": 2.764, "c": 8.675, "beta": 93.16}, "sites": [["Ti", "2m", 0.243, 0, 0.5467], ["Ti", "2m", 0.3542, 0, 0.1208], ["Ni", "2n", 0.4415, 0.5, 0.3619], ["Zn", "1b", 0, 0.5, 0], ["Zn", "2n", 0.0656, 0.5, 0.2951], ["Zn", "2n", 0.2955, 0.5, 0.8336]], "relaxed_in": "r²SCAN", "before_relaxation": {"source": "a calculated one from the Alexandria database", "space_group": "P2/m", "cell": {"a": 6.785, "b": 2.687, "c": 8.883, "beta": 93.48}, "sites": [["Ti", "2m", 0.2404, 0, 0.5476], ["Ti", "2m", 0.3535, 0, 0.1202], ["Ni", "2n", 0.4413, 0.5, 0.3622], ["Zn", "1b", 0, 0.5, 0], ["Zn", "2n", 0.0657, 0.5, 0.2954], ["Zn", "2n", 0.2956, 0.5, 0.833]]}}, "values": {"formation_energy_eV_per_atom": -0.254, "energy_above_hull_meV_per_atom": 84, "cohesive_energy_eV_per_atom": 3.47, "band_gap_eV": 0.0, "states_at_fermi_level_per_eV_per_atom": 0.6, "unenhanced_sommerfeld_coefficient_mJ_per_K2_per_mol_of_atoms": 1.41, "density_g_per_cm3": 6.64, "volume_Å3_per_atom": 14.46, "magnetic_order": "ferrimagnetic", "kind_of_order_is_decided_in_this_method": false, "net_moment_μB_per_formula_unit": 0.16, "dimensions_of_bonding": 3, "is_polar": false, "nearest_neighbours_Å": {"Ni–Ni": 2.48, "Ni–Zn": 2.5, "Zn–Zn": 2.5, "Ti–Ni": 2.54}, "neighbours": {"Ti1": "4 Ni (2 at 2.54 and 2 at 2.60 Å), 3 Ti (2 at 2.76 and 1 at 3.28 Å) and 6 Zn (2 at 2.79, 2 at 2.85 and 2 at 2.88 Å)", "Ti2": "2 Ni at 2.55 Å, 8 Zn (2 at 2.72, 4 at 2.86 and 2 at 2.88 Å) and 3 Ti (2 at 2.76 and 1 at 2.93 Å)", "Ni": "3 Ni (1 at 2.48 and 2 at 2.76 Å), 2 Zn at 2.50 and 2.53 Å and 6 Ti (2 at 2.54, 2 at 2.55 and 2 at 2.60 Å)", "Zn1": "6 Zn (2 at 2.50, 2 at 2.57 and 2 at 2.76 Å) and 4 Ti at 2.88 Å", "Zn2": "1 Ni at 2.53 Å, 4 Zn (1 at 2.57, 1 at 2.59 and 2 at 2.76 Å) and 6 Ti (2 at 2.79, 2 at 2.86 and 2 at 2.88 Å)", "Zn3": "4 Zn (1 at 2.50, 1 at 2.59 and 2 at 2.76 Å), 1 Ni at 2.50 Å and 6 Ti (2 at 2.72, 2 at 2.85 and 2 at 2.86 Å)"}, "lowest_mixture_of_other_formulas": [{"formula": "TiNiZn", "space_group": "Cmcm", "share_of_atoms": 0.409, "formation_energy_eV_per_atom": -0.384, "structure_is_from": "Alexandria"}, {"formula": "TiZn2", "space_group": "P6_3/mmc", "share_of_atoms": 0.341, "formation_energy_eV_per_atom": -0.29, "structure_is_from": "the Materials Project"}, {"formula": "Ti5Ni2Zn4", "space_group": "Pbam", "share_of_atoms": 0.25, "formation_energy_eV_per_atom": -0.33, "structure_is_from": "Alexandria"}], "energy_above_that_mixture_meV_per_atom": 84}, "notes_on_the_results": {"notes": ["The magnetic order is undecided, since the lowest states are too close to rank with confidence."]}, "run_times": {"relaxation_and_ground_state": ["The learned potential PET-OMat, first guess at the structure, which DFT may not use (11 atoms): 8 s on 4 vCPUs (Intel Xeon).", "r²SCAN single point, 2 runs (11 atoms): 10 s (192 k-points, light settings) and 11 s (60 k-points, spin-polarised) on 4 vCPUs (AMD EPYC).", "r²SCAN single point, 35 runs (spin-polarised): from 9 s (11 atoms, 192 k-points, light settings) to 40 s (22 atoms, 120 k-points, light settings) on 16 vCPUs (AMD EPYC), summing to 11 min.", "r²SCAN relaxation, 5 runs (spin-polarised): from 28 s (11 atoms, 600 k-points, 4 steps) to 59 s (22 atoms, 300 k-points, 4 steps) on 16 vCPUs (AMD EPYC), summing to 3.5 min.", "r²SCAN single point, 8 runs (22 atoms, spin-polarised, light settings): from 27 s (108 k-points) to 67 s (120 k-points) on 16 vCPUs (AMD EPYC), summing to 5.8 min.", "r²SCAN single point with band energies (11 atoms, 600 k-points, bands at 374 k-points, spin-polarised): 28 s on 16 vCPUs (AMD EPYC).", "Together these used 5.5 vCPU-hours."]}}